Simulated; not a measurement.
{"series": "The intrinsic stacking fault on (1 1 1) in zinc-blende InP, by free carriers", "what_changes": "the free carriers", "about": "These values are gathered from the members' own records, and the series may have further members that aren't given here. A pair of members is compared in the methods that have both. The methods disagree on it if two put it in opposite orders, each by more than any stated margin, and it's otherwise too close to tell if one is within that margin. Signs are counted likewise. A percentage is null where the mean size is within the margin. Agreement between methods doesn't show that they're right.", "quantities": [{"quantity": "the fault's energy, in mJ/m²", "methods_and_checks": [{"for": ["10×10²⁰ free electrons per cm³", "2×10²⁰ free electrons per cm³", "2×10²⁰ free holes per cm³", "10×10²⁰ free holes per cm³"], "about": "r²SCAN relaxed a member in the DFT code, with plane waves and PAW, and any other functional is a single point on that structure, scaled to its own volume but for HSE06 and TASK. The carriers have a uniform background of opposite charge in place of dopants, in the neutral crystal's lattice. The smearing weakens their binding, and a deep level can draw only on the carriers of this short cell. Against measured intrinsic, I2 and single Shockley faults in 20 semiconductors, the median error was 10% (6 mJ/m²) in r²SCAN, 11% in HSE06, 18% in PBEsol and 29% in LDA. r²SCAN missed by a factor of 1.7 to 4.6 in ZnO, where it was low, and in GaN, InN, BeO, ZnS and ZnSe, where it was high. Other stackings' energies weren't checked. The effect of strain or of carriers hasn't been checked against measurements."}, {"for": ["none"], "about": "r²SCAN relaxed a member in the DFT code, with plane waves and PAW, and any other functional is a single point on that structure, scaled to its own volume but for HSE06 and TASK. Against measured intrinsic, I2 and single Shockley faults in 20 semiconductors, the median error was 10% (6 mJ/m²) in r²SCAN, 11% in HSE06, 18% in PBEsol and 29% in LDA. r²SCAN missed by a factor of 1.7 to 4.6 in ZnO, where it was low, and in GaN, InN, BeO, ZnS and ZnSe, where it was high. Other stackings' energies weren't checked."}], "members": [{"member": "10×10²⁰ free electrons per cm³", "note": "In HSE06 the DFT code warned of excitonic_instability. That is a numerical caution on a cell with little or no gap, and not a finding.", "r2SCAN": 21.7, "HSE06": 20.1, "PBEsol": 21.7, "LDA": 21.9}, {"member": "2×10²⁰ free electrons per cm³", "r2SCAN": 21.8, "HSE06": 19.4, "PBEsol": 21.1, "LDA": 24.0}, {"member": "none", "r2SCAN": 20.2, "HSE06": 17.3, "PBEsol": 19.9, "LDA": 23.1}, {"member": "2×10²⁰ free holes per cm³", "r2SCAN": 19.9, "HSE06": 17.0, "PBEsol": 19.7, "LDA": 22.9}, {"member": "10×10²⁰ free holes per cm³", "note": "In HSE06 the DFT code warned of excitonic_instability. That is a numerical caution on a cell with little or no gap, and not a finding.", "r2SCAN": 19.8, "HSE06": 16.6, "PBEsol": 19.5, "LDA": 23.0}], "agreement": {"margin": 2.0, "all methods": {"on_each_member's_sign": {"agree": 5, "disagree": 0}, "on_each_pair's_order": {"agree": 0, "disagree": 0, "too_close_to_tell": 10}}, "HSE06 against r2SCAN": {"on_each_member's_sign": {"agree": 5, "disagree": 0}, "on_each_pair's_order": {"agree": 0, "disagree": 0, "too_close_to_tell": 10}, "mean_difference": -2.6, "mean_absolute_difference_as_percent_of_the_mean_size": 12.6, "mean_absolute_difference_in_changes_between_members_as_percent_of_their_mean_size": null}, "PBEsol against r2SCAN": {"on_each_member's_sign": {"agree": 5, "disagree": 0}, "on_each_pair's_order": {"agree": 0, "disagree": 0, "too_close_to_tell": 10}, "mean_difference": -0.3, "mean_absolute_difference_as_percent_of_the_mean_size": 1.5, "mean_absolute_difference_in_changes_between_members_as_percent_of_their_mean_size": null}, "LDA against r2SCAN": {"on_each_member's_sign": {"agree": 5, "disagree": 0}, "on_each_pair's_order": {"agree": 0, "disagree": 0, "too_close_to_tell": 10}, "mean_difference": 2.3, "mean_absolute_difference_as_percent_of_the_mean_size": 11.1, "mean_absolute_difference_in_changes_between_members_as_percent_of_their_mean_size": null}}}]}